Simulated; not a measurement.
{"formula": "ZnWN2", "space_group": "P6_3/mmc", "property": "point defect", "of": {"defect": "Zn on W's site"}, "method": {"name": "r²SCAN supercell at one k-point, searched from several starting structures in PBEsol, corrected for its size, and set against HSE06's band edges", "program": "VASP 6.6.1, with our DFT code for the band edges and the permittivity, and pydefect 0.10.1 for the correction"}, "notes": ["Charges from 0 to −2 were calculated, in a supercell of 96 atoms whose images lie 10.1 Å apart. There, at one mean-value k-point, away from Γ, VASP relaxed eleven defect structures with PBEsol, and then, with r²SCAN, the best at each charge that the defect held. A relaxation stops, often at its first step in the second functional, once it is predicted to gain under 4 meV more in the first or 8 meV in the second, and that gain is counted. One that runs out of steps may have up to 50 meV left. The size correction (after Kumagai and Oba) uses a static permittivity of 18 to 36 by axis."], "caution": "Some of these results are doubtful; see the notes after them.", "structure": {"cell": {"a": 2.904, "c": 10.768}, "sites": [["Zn", "2a", 0, 0, 0], ["W", "2c", "1/3", "2/3", 0.25], ["N", "4f", "1/3", "2/3", 0.6294]], "relaxed_in": "r²SCAN", "starting_structure": "a calculated one from the Open Quantum Materials Database"}, "values": {"host_band_gap_eV": 0.96, "stable_charges": null, "transition_levels": [{"charges": "0/-1", "above_valence_band_eV": null, "below_conduction_band_eV": null}, {"charges": "-1/-2", "above_valence_band_eV": 0.1, "below_conduction_band_eV": 0.86}], "formation_energy_with_fermi_level_at_valence_band_top_eV": {"0": null, "-1": 4.41, "-2": 4.51}, "formation_energy_with_fermi_level_in_mid_gap_eV": null, "growth_for_these_energies": {"chemical_potentials_from_elements_at_0_K_eV": {"Zn": 0.0, "W": -0.23}, "in_equilibrium_with": ["the phases into which the crystal would decompose, in its place", "elemental Zn", "solid W₂N₃ from the Materials Project", "solid Zn₃WN₄ from the Materials Project"]}, "unpaired_electrons": {"-1": 3, "-2": 2}}, "ground_state": {"method": "r²SCAN", "program": "our DFT code", "energy_above_hull_meV_per_atom": 35, "magnetic_order": "none"}, "notes_on_the_results": {"notes": ["Aligned by the mean electrostatic potential, HSE06's valence-band top lies 0.26 eV below r²SCAN's, and its conduction-band bottom 0.21 eV above r²SCAN's, whose gap is 0.48 eV with the supercell's settings. These values leave out spin–orbit coupling, which hardly changes the ground state's gap. Unless it is said below, a deep level stays put while those edges move, so its depth changes by that edge's shift.", "The level (0/−1) isn't given: a further hole may well be held like the one before it, but this method can't show how deeply. It isn't known whether the defect can turn positive.", "At a charge of −2, with two unpaired electrons and 54% of the atoms' spin on four W, it has 6 N at 2.21 to 2.25 Å, where W had 6 N at 2.12 Å. At a charge of −1, with three unpaired electrons and 71% of the atoms' spin on six W, it has 6 N at 2.23 Å, where W had 6 N at 2.12 Å.", "By these energies the crystal can't form from N₂ at 1000 K and 1 bar (−1.03 eV for N), so, of the growths that its competing phases allow, the one that needs the least of that gas is taken, whether or not it is the best. These energies put the crystal 35 meV per atom above its competing phases of other formulas, so it is taken as level with them, which narrows the chemical potentials' range or fixes them.", "These further numbers aren't settled. By r²SCAN's own states, at 0, −1 and −2, (0/−1) lies 0.14 eV inside the valence band. A carrier in a wide orbital is counted from its band edge there, and moves with it from r²SCAN to HSE06. The energy of so spread a hole depends on the cell. At its one k-point, the perfect crystal's highest filled level lies 0.37 eV below the valence-band top.", "A separate search, for the crystal's doping limits, found this defect lower, with a formation energy at the valence-band top of 4.82 eV at a charge of −3. So which charges are stable isn't settled, nor is any level or energy that this undercuts.", "These numbers aren't settled, and are only for information. The charges that came out stable are 0, −1 and −2. With the Fermi level at the valence-band top, the formation energy came out at 4.40 eV or less at a charge of 0. A bound isn't a run's energy, but that of the next charge with a weakly bound carrier added. In mid-gap the formation energy came out at 3.55 eV.", "No charge more negative than −2 was calculated, though it may reach one, so a level may be missing, and the formation energy too high. This Zn has four valence electrons fewer than the W that it replaces, so the defect could take electrons as far as a charge of −4, and may well have further acceptor levels. Each charge's spin was chosen at a k-point that splits degenerate levels, and in PBEsol unless another came close there, so a higher one may be the true one. Only the nearest neighbours are listed, so longer bonds may be left out.", "The remaining notes are on the crystal's structure and ground state.", "Another structure of this formula, one built by analogy with a form of ZnMoN₂, in space group P6_3mc, lies 24 meV per atom below the crystal.", "In r²SCAN, a gap as narrow as this crystal's is often half the real one, or less."], "on_the_method": {"known_error": "This sort of defect wasn't checked systematically, but donors' levels deeper than 0.1 eV were 0.4 eV from measured ones on average, and anion vacancies' 0.6 eV; formation energies were 0.5 eV off for Schottky and Frenkel pairs, nearly all in halides, and a like calculation of neutral oxygen vacancies was 0.8 eV off."}}, "run_times": {"this_property": ["Our DFT code, r²SCAN single point (8 atoms, 192 k-points): 8 s on 4 vCPUs (Intel Xeon Platinum 8375C).", "Our DFT code, HSE06 single point with band energies (8 atoms, 243 k-points, bands at 2 k-points): 37 s on 16 vCPUs (AMD EPYC).", "Our DFT code, HSE06 single point (8 atoms, 243 k-points): 33 s on 16 vCPUs (Intel Xeon).", "Our DFT code, r²SCAN single point with band energies (8 atoms, 300 k-points, bands at 4 k-points): 6 s on 4 vCPUs (AMD EPYC).", "Our DFT code, r²SCAN DFPT Γ-point phonons, permittivity and Born charges with their ground state (8 atoms, 243 k-points, further k-points of its own for the field's response): 15 s on 16 vCPUs (AMD EPYC).", "pydefect, finite-size charge corrections, 11 runs: 2 to 3 s each on 4 vCPUs, summing to 27 s.", "Its runs, timed or not, include those on the perfect crystal, and any on an element, but not those behind its hull of competing phases."]}}